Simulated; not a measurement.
{"formula": "PdAu3In", "space_group": "Cmcm", "property": "Bader charges", "method": {"name": "r²SCAN, with Bader's analysis of the density", "program": "our DFT code", "known_error": "In our tests on over 100 crystals, our DFT code's and VASP's mean charges of an element differed by 0.01 e in the median, and by about 0.3 e at most, in perchlorates, where our DFT code's match a calculation with all the electrons."}, "notes": ["Sites are numbered by element in the order of the structure's list, and are given only where an element's atoms differ by 0.05 e or more.", "A Bader charge is not an oxidation state: in a salt it's usually smaller, and in an alloy it also counts how the atoms share the space.", "Our own script averages the atoms' charges, and gives any maximum of the density on a bond between two like atoms of a non-metal or metalloid to those atoms.", "Electrons between the atoms, as in an electride, count as an atom's unless the density has a maximum there.", "The values leave out spin–orbit coupling."], "structure": {"cell": {"a": 4.116, "b": 21.665, "c": 3.929}, "sites": [["Pd", "4c", 0, 0.1471, 0.25], ["Au", "4c", 0, 0.5527, 0.25], ["Au", "4c", 0, 0.751, 0.25], ["Au", "4c", 0, 0.9515, 0.25], ["In", "4c", 0, 0.3483, 0.25]], "relaxed_in": "r²SCAN", "starting_structure": "a calculated one from the Alexandria database"}, "values": {"mean_charges_e": {"Pd": -0.21, "Au": -0.24, "In": 0.92}, "charges_of_unlike_sites_e": {"Au1": -0.2, "Au2": -0.36, "Au3": -0.15}, "mean_basin_volumes_Å3": {"Pd": 16.9, "Au": 18.6, "In": 15.1}}, "ground_state": {"method": "r²SCAN", "program": "our DFT code", "energy_above_hull_meV_per_atom": 0, "magnetic_order": "none"}, "run_times": {"this_property": ["Our DFT code, r²SCAN single point with Bader charges (10 atoms, 528 k-points): 36 s on 4 vCPUs (AMD EPYC)."]}}